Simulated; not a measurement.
{"film": "Ru", "face": "Ru(0001)", "precursor": "Ru(dmbd)(CO)3", "co_reactants": ["CH3OH"], "abbreviations": {"dmbd": "2,3-dimethylbutadiene, C6H10"}, "about": "A calculated cycle of thermal atomic layer deposition (ALD), in growth on one face of the film itself, so it says nothing of nucleation on another material. Its values are calculated, and use a measurement only where they say so. The precursor and the process may never have been tried, and volatility wasn't calculated. * marks an adsorbed species, (g) a gas and (s) a solid. Formulas show which atoms are joined, and no multiple bonds.", "caveat": "In rev-vdW-DF2's tests of this slab with Cl, CO and an adatom, a finer k-mesh than the energies' moved an energy of adsorption by up to 0.01 eV (0.5%), a wider cell (where the site was the same) by 0.01 eV (0.6%), and more held layers by 0.07 eV (3.3%), where the percentages are of those energies' mean size.", "series": ["Thermal ALD on Ru(0001) with CH3OH, in which the metal's precursor changes", "Thermal ALD on Ru(0001) from Ru(dmbd)(CO)3, in which the co-reactant changes", "Thermal ALD from Ru(dmbd)(CO)3 and CH3OH, in which the film or its face changes"], "conditions": "Ru(dmbd)(CO)3 at 10 Pa for 2 s, then CH3OH at 100 Pa for 10 s, each followed by 5 s in vacuum.", "method": {"slab": "The slab was cut from the crystal at rev-vdW-DF2's lattice (a = 2.711, c = 4.276 Å), and is 6.4 Å thick, with its lowest 50% of atoms held.", "dft": "Plane-wave PAW DFT in our DFT code. Each adsorbed fragment and each step was calculated alone on a slab about 11 to 14 Å wide. Learned potentials proposed poses and paths, and rev-vdW-DF2 gave the structures and the adsorbates' harmonic vibrations. r²SCAN+rVV10, optB88-vdW and RPBE are single points on those. optB88-vdW is close kin to rev-vdW-DF2, so their agreement shows little. RPBE has no dispersion, and can leave a molecule unbound on those structures, which acts as a false barrier to its landing, so its kinetics means little for bulky precursors.", "network": "The steps were listed by rule: the loss of each ligand, the scissions of small fragments, chosen transfers of H and of ligands, and the ways to volatile products. A step outside that list may be faster. A metal complex or silane that any of our cycles doses is taken only in the pose in which it lands, even where a step makes it on the face. Some have a form that is lower by 0.2 to about 2 eV, so such a step can be far too slow. A larger ligand breaks down only by the one or two routes that a rough search with the learned potential PET-MAD found easiest, and takes H in one order. That choice matters: for one Ru precursor, adding other cycles' carbon fragments cut the growth 7 to 600 times, and the precursor's own deposition thousands of times.", "rates": "Harmonic transition-state theory, on the adsorbates' own modes less a saddle's lowest, with those under 50 cm⁻¹ raised to that, and ideal gases with their full entropy. There's no tunnelling, and equivalent paths count once. Diffusion and a molecule's landing in its adsorbed state are assumed to have no barrier. An atom joins or leaves a solid, with no barrier, as a bare adatom. On a flat face a lone one usually lies well above the solid, so the last ligand may leave more easily at a real step or island. A metal atom can also do so with one of the face's O, as at a kink, and in a further run with one halogen. Either can give etching, which may or may not be real. Where DFT's layers of a compound film's own elements, or of Al or Zn, gather into islands, atoms also pass straight between those and the solids, which can speed etching as well as growth, though a step's values are a lone adatom's. Other atoms first have to leave theirs.", "simulation": "Our own mean-field rate equations, with 15 sites a nm² and nothing fitted to measurements, ran from the clean face for up to 100 cycles. Residues can go on building up for thousands, so even a growth that isn't marked as still changing may later fall, or stop. By-products never return, one with a metal, Si or B but no C or H leaves no faster than its vapour pressure in that functional allows (where it isn't also a reactant, and the calculated solids and 100 Pa of O2 can make it up; RPBE's is often many powers of ten above the others', and can give false etching), and the face keeps its structure. In a cycle, residues stay on top and block the face, and a solid that their chemical potentials favour is only noted. The precursor was also run by itself, on the steps that all its cycles on this face share, and once more with its metal's carbides, nitrides, oxides and phosphides free to grow and one atomic layer of the film within reach. Any carbon of its own can also become graphite, with no barrier, in a third such run, and in no other. In those three its own O, and its N except on a nitride, are crowded as its other fragments are. No other solid has a surface of its own, so the model can miss the growth of an oxide that ends a real window. The cycles ended sooner only where they repeated exactly, or were very slow to integrate. Any others are marked as still changing if their deposit varied by over 5% plus 0.005 atoms a nm² in the last 30, unless they swing. A swing's mean can depend on the time steps. Bare foreign adatoms that are under 1e-20 a site name no solid, unless the face also holds islands of them, or bare carbon chains.", "crowding": "A fragment's binding weakens as in DFT's layers of it, or of one with the same two or more atoms other than H, and steeply beyond the densest, which a small cell can make too sharp for a large ligand. Any other, and NH3, is raised by the layer's spreading pressure times its van der Waals footprint, and if it's volatile by at most its binding. Any attraction in DFT's layers is left out, unless single atoms gather into islands. A gas with a calculated vapour pressure counts as volatile above 1e-4 Pa, a sharp switch that can itself start or stop the growth. Only this cycle's own layers lend their curves, so another cycle on this face may crowd the same fragment differently. A molecule that may lie on top of the layer takes almost no room, so one that evaporates slowly can pile up past a layer. A metal complex's saddle is raised as its reactants are, and any other by the mean of its two sides. There are no hydrogen bonds between unlike species, so NH3 and H2O are hindered too much. In 5678 of our rev-vdW-DF2 calculations of a fragment or a saddle in a layer of another, made after this rule was chosen, the mean rise was 0.52 eV, and 0.80 eV by this rule, whose mean error was 0.50 eV (77% of the rises' mean size). 40% of those layers were of O, CO, Cl or F, and 75% on pure metals. A full layer can jam, since a step's products need their whole size in it, which can give a false lack of growth. Growth can be very sensitive to those sizes: making one residue 7% smaller cut one cycle's a hundredfold, and giving fragments that differ only in H their own sizes, in place of one, moved some onsets by over 200 K, in several functionals alike. The model also assumes that H crowds only H, that bare metal atoms crowd only each other, that a co-reactant's own O, N, halogen, Si, B, Al or Zn species crowd only each other (but for O beside a halide or oxide precursor), and that all the rest crowd each other. In DFT's layers those groups do crowd each other. The assumption stands in for a real layer's defects and for reactions on top of it, so the groups' amounts can add up to more than a real face holds. One further run has a single group. Where a layer was calculated in two cells, and its lone fragment binds more strongly in the wider one than in the narrower, that gain is left out, as is any smaller repulsion."}, "checks_against_measurements": ["This model missed our pass mark against published processes (70% of each outcome right, and temperatures within 50 K, better than guessing their median and 75% in order). So did an earlier version, whose cases guided its changes. It ran at its own doses, on flat faces, and is fitted to no case, but wasn't built blind to any. Growth counted, self-limited or not, at any temperature that the paper tried, unless one foreign solid stayed favoured. The figures are rev-vdW-DF2's. Its new cases are too few for a pass. Of 6 processes that grew the metal, it grew it in 3, but all of those are just old cases with one more dose. In 6 that grew an oxide or a nitride, it grew no metal, but nothing else either. For 7 precursors, its temperatures of decomposition were a mean 219 K from the published ones (42% of the absolute temperature; +162 K with its sign), or 120 K (23%; +40 K) if their carbon can become graphite, against 85 K for guessing their median. Many of the published ones are only upper bounds, and one is disputed. On the old cases, which are no test of the changes, it grew the metal in 19 of the 24 that did (RPBE in 4, and rev-vdW-DF2 in 2 if every adsorbate crowds every other), and wrongly in 3 of the 11 that didn't. It was off by 78 K (16%; +58 K) in 18 lowest reported temperatures of growth, against 47 K for guessing, and by 267 K (50%; +255 K) in 8 of decomposition, or 126 K (24%; +37 K) with graphite, against 86 K. Temperatures outside 50 to 650 °C count as those ends, and without graphite 9 of the 15 precursors didn't decompose below 650 °C. Most of the processes that grew the metal burn the ligands of Ru, Rh or Ir, and none confirms the model's growth from a chloride, or of a silicide or an aluminide.", "Against the tabulated enthalpies of 26 whole reactions of 12 precursors (halides, carbonyls and RuO₄), for each molecule of precursor, the mean absolute error was 1.57 eV (47% of the mean size) in rev-vdW-DF2, 1.59 (47%) in r²SCAN+rVV10, 1.94 (57%) in optB88-vdW and 1.76 (52%) in RPBE. Every one was too far uphill in every method, so the methods' spread doesn't show this error. VASP repeated three of them in all but RPBE, and was a further 0.05 to 0.36 eV uphill (2% to 13% of the error). In rev-vdW-DF2, 93 differences between them of over 0.3 eV (5.1 on average) were 15% off, and 95% had the right sign. So rev-vdW-DF2 missed our pass mark (0.5 eV and 15%). For 3 that burn two precursors' ligands, the mean absolute error was 5.53 eV (8.9% of the mean size) in rev-vdW-DF2, 4.46 (7.1%) in r²SCAN+rVV10, 5.67 (9.1%) in optB88-vdW and 4.88 (7.8%) in RPBE. So rev-vdW-DF2 missed our pass mark (the same).", "Against 15 barriers of small molecules on Ru, Rh, Ir and NiAl, derived from measurements (three are those of functionals that match molecular beams, one of them RPBE), the mean absolute error was 0.41 eV (46% of the mean size) in rev-vdW-DF2, 0.50 (55%) in r²SCAN+rVV10, 0.35 (39%) in optB88-vdW and 0.16 (18%) in RPBE. On average rev-vdW-DF2 put the 7 from the gas 0.56 eV (77%) too low, the 5 splittings on the surface 0.29 eV (31%) too low and the 3 recombinations 0.28 eV (22%) too high. In rev-vdW-DF2, 29 differences between them of over 0.2 eV (0.87 on average) were 58% off, and 86% had the right sign. So rev-vdW-DF2 missed our pass mark (0.2 eV and 25%, with differences under 50% off and 85% right in sign). RPBE met it. Trends between faces are barely tested. No measured case had a halogen, a precursor or a large ligand, or was on Mo or a silicide.", "Against 9 binding energies of H, O and small molecules on Ru, Rh and Ir, derived from measurements, the mean absolute error was 0.33 eV (29% of the mean size) in rev-vdW-DF2, 0.49 (43%) in r²SCAN+rVV10, 0.33 (29%) in optB88-vdW and 0.29 (25%) in RPBE. In rev-vdW-DF2, all of them were too strong. RPBE's error is mostly that of NH₃ and two alkanes, which it binds too weakly or not at all. In rev-vdW-DF2, 7 differences between them of over 0.2 eV (0.61 on average) were 25% off, and 100% had the right sign. So rev-vdW-DF2 missed our pass mark (0.2 eV and 25%, with differences under 50% off and 85% right in sign). Trends between faces are barely tested. No measured case had a halogen, a precursor or a large ligand, or was on Mo or a compound."], "this_network": {"fragments": 60, "steps": {"with a saddle": 81, "with no saddle on their lowest proposed path": 4, "with an estimated top": 3}, "layers": 11}, "how_steps_are_given": "Each functional's list is the reaction energy and the barrier (electronic, in eV), and log10 of the rate constant per second at 200, 300 and 400 °C. All are for the bare face, and count from reactants that lie apart, so crowding changes them. A rate is the constant times each reactant's coverage, and a landing's is for one site at its dose's pressure. The bonds and the prefactor are rev-vdW-DF2's, and the prefactor goes with the electronic barrier at 300 °C. The lists of fastest steps rank only scissions, chosen transfers and desorption, and not additions or most other reverse steps, which may be faster.", "cycle": {"simulation": "rev-vdW-DF2's at 400 °C", "outcome": "no growth of Ru, with solid C favoured", "route": "A closed route for one unit of film, which doesn't run at any useful rate. It's pieced together from the commonest steps in any of that simulation's cycles, with a preference for taking up a co-reactant and for ordinary by-products.", "net": {"reaction": "Ru(dmbd)(CO)3(g) + 3 CH3OH(g) → Ru(s) + dmbd(g) + 6 HCHO(g)", "electronic energy, and free energy at 200, 300 and 400 °C with each gas at 1 bar, in eV": {"rev-vdW-DF2": [5.11, 2.52, 2.08, 1.65], "r²SCAN+rVV10": [5.69, 3.11, 2.67, 2.24], "optB88-vdW": [5.01, 2.42, 1.99, 1.55], "RPBE": [4.67, 2.08, 1.65, 1.22]}, "agreement": "The functionals agree on the sign at 300 °C, where they differ by up to 1.02 eV, or 49% of its mean size.", "by_other_methods": {"about": "Enthalpy at 298 K, partly from measurement. The gases and the solid's free atoms are in each method, in Gaussians, with rev-vdW-DF2's vibrations. The atoms condense by their elements' measured enthalpies of sublimation (CRC Handbook, 2000), and a compound forms from its elements in rev-vdW-DF2. It has no spin–orbit coupling, whose lowering of a heavy atom would put deposition further downhill. No rate or simulation uses it. Against the tabulated enthalpies of 12 reductions of gaseous halides and oxides by H₂, the mean absolute error was 0.46 eV (20% of the mean size) in ωB97M-V, 0.55 (23%) in ωB97M(2) and 0.35 (15%) in CCSD(T). So ωB97M-V missed our pass mark (0.5 eV and 15%). On the 26 reactions by which the slabs' methods were checked, the mean absolute error was 0.72 eV (21% of the mean size) in ωB97M-V, 0.85 (25%) in ωB97M(2) and 0.32 (9.4%) in CCSD(T). On the 3 that burn ligands, the mean absolute error was 1.68 eV (2.7% of the mean size) in ωB97M-V, 1.68 (2.7%) in ωB97M(2) and 0.32 (2.1%) in CCSD(T) (on the 1 that gave a value). No scored case had Rh or Ir.", "enthalpy_at_25_°C_eV": {"CCSD(T)": 4.8, "ωB97M-V": 4.31, "ωB97M(2)": 5.28}}}, "doses": [{"dose": "Ru(dmbd)(CO)3", "sum": "Ru(dmbd)(CO)3(g) → Ru(s) + dmbd(g) + 3/2 C2* + 3 O*", "steps": [{"step": "Ru(dmbd)(CO)3(g) → Ru(dmbd)(CO)3*", "rev-vdW-DF2": [-3.77, 0.0, 3.7, 3.7, 3.6], "r²SCAN+rVV10": [-4.39, 0.0, 3.7, 3.7, 3.6], "optB88-vdW": [-3.63, 0.0, 3.7, 3.7, 3.6], "RPBE": [-0.92, 0.0, 3.7, 3.7, 3.6]}, {"step": "Ru(dmbd)(CO)3* → Ru(dmbd)(CO)2* + CO*", "rev-vdW-DF2": [-0.43, 0.2, 10.1, 10.6, 10.9], "r²SCAN+rVV10": [-0.44, 0.17, 10.5, 10.9, 11.1], "optB88-vdW": [-0.41, 0.27, 9.4, 10.0, 10.4], "RPBE": [-0.95, 0.0, 12.6, 12.6, 12.6], "bonds_at_the_saddle": "Ru–C 2.49 Å", "log10_prefactor": 12.4}, {"step": "Ru(dmbd)(CO)2* → Ru(dmbd)(CO)* + CO*", "rev-vdW-DF2": [-0.05, 0.44, 9.2, 10.1, 10.7], "r²SCAN+rVV10": [-0.13, 0.5, 8.6, 9.6, 10.3], "optB88-vdW": [-0.12, 0.29, 10.9, 11.5, 11.9], "RPBE": [0.03, 0.04, 13.0, 13.1, 13.1], "bonds_at_the_saddle": "Ru–C 3.05 Å", "log10_prefactor": 14.0}, {"step": "Ru(dmbd)(CO)* → Ru(dmbd)* + CO*", "rev-vdW-DF2": [-0.03, 0.3, 9.4, 10.1, 10.6], "r²SCAN+rVV10": [0.04, 0.36, 8.8, 9.6, 10.2], "optB88-vdW": [-0.13, 0.19, 10.6, 11.1, 11.4], "RPBE": [-0.71, 0.0, 13.0, 13.1, 13.1], "bonds_at_the_saddle": "Ru–C 2.79 Å", "log10_prefactor": 12.7}, {"step": "Ru(dmbd)* → Ru* + dmbd*", "note": "Its top is the highest of several saddles.", "rev-vdW-DF2": [-0.15, 4.7, 5.8, 6.7], "r²SCAN+rVV10": [-0.24, 0.7, 5.1, 6.2, 6.9], "optB88-vdW": [0.08, 0.87, 3.3, 4.7, 5.7], "RPBE": [0.63, 1.56, -4.0, -1.3, 0.5], "bonds_at_the_saddle": "Ru–C 2.98 Å", "log10_prefactor": 12.4}, {"step": "dmbd* → dmbd(g)", "rev-vdW-DF2": [2.54, 2.54, -9.0, -4.2, -0.8], "r²SCAN+rVV10": [2.95, 2.95, -13.4, -7.8, -3.9], "optB88-vdW": [2.28, 2.28, -6.2, -1.9, 1.1], "RPBE": [0.68, 0.68, 10.8, 12.2, 13.1], "log10_prefactor": 18.2}, {"step": "Ru* → Ru(s)", "reaction_energy_eV": {"rev-vdW-DF2": -1.34, "r²SCAN+rVV10": -1.37, "optB88-vdW": -1.26, "RPBE": -1.24}}, {"step": "CCO* → C2* + O*", "times": "3", "rev-vdW-DF2": [-0.15, 1.95, -8.1, -4.7, -2.2], "r²SCAN+rVV10": [-0.38, 1.96, -8.2, -4.7, -2.3], "optB88-vdW": [-0.06, 2.05, -9.2, -5.5, -2.9], "RPBE": [0.3, 2.32, -12.1, -7.9, -5.0], "bonds_at_the_saddle": "C–O 1.78 Å", "log10_prefactor": 12.5}, {"step": "C2* → 2 C*", "times": "3/2", "rev-vdW-DF2": [1.15, 1.1, 3.2, 4.6], "r²SCAN+rVV10": [-0.87, 1.17, 0.9, 3.0, 4.5], "optB88-vdW": [-0.73, 1.16, 1.0, 3.1, 4.6], "RPBE": [-0.68, 1.16, 1.0, 3.1, 4.6], "bonds_at_the_saddle": "C–C 2.03 Å", "log10_prefactor": 13.3}, {"step": "CO* + C* → CCO*", "times": "3", "rev-vdW-DF2": [0.63, 1.01, 1.9, 3.7, 5.0], "r²SCAN+rVV10": [0.81, 1.11, 0.8, 2.9, 4.3], "optB88-vdW": [0.62, 1.05, 1.4, 3.4, 4.7], "RPBE": [0.59, 1.03, 1.7, 3.6, 4.9], "bonds_at_the_saddle": "C–C 1.76 Å", "log10_prefactor": 12.6}]}, {"dose": "CH3OH", "sum": "3 CH3OH(g) + 3/2 C2* + 3 O* → 6 HCHO(g)", "steps": [{"step": "CH3OH(g) → CH3OH*", "times": "3", "rev-vdW-DF2": [-0.76, 0.0, 5.2, 5.1, 5.1], "r²SCAN+rVV10": [-0.92, 0.0, 5.2, 5.1, 5.1], "optB88-vdW": [-0.78, 0.0, 5.2, 5.1, 5.1], "RPBE": [-0.12, 0.0, 2.7, 2.7, 2.8]}, {"step": "CH3OH* → CH3O* + H*", "times": "3", "rev-vdW-DF2": [-0.69, 7.1, 8.1, 8.8], "r²SCAN+rVV10": [-0.77, 0.8, 6.4, 7.5, 8.3], "optB88-vdW": [-0.65, 0.78, 6.6, 7.7, 8.5], "RPBE": [-0.46, 0.84, 6.0, 7.2, 8.0], "bonds_at_the_saddle": "O–H 1.43 Å", "log10_prefactor": 14.6}, {"step": "CH3O* → HCHO* + H*", "times": "3", "rev-vdW-DF2": [-0.02, 0.71, 6.7, 7.7, 8.5], "r²SCAN+rVV10": [-0.05, 0.71, 6.7, 7.7, 8.5], "optB88-vdW": [0.07, 0.79, 5.8, 7.0, 7.9], "RPBE": [0.13, 0.81, 5.6, 6.9, 7.7], "bonds_at_the_saddle": "C–H 1.49 Å", "log10_prefactor": 13.9}, {"step": "C2* + H* → CHC*", "times": "3/2", "rev-vdW-DF2": [-0.48, 0.82, 4.7, 6.3, 7.4], "r²SCAN+rVV10": [-0.42, 0.89, 4.1, 5.7, 6.9], "optB88-vdW": [-0.52, 0.83, 4.7, 6.3, 7.3], "RPBE": [-0.55, 0.82, 4.8, 6.3, 7.4], "bonds_at_the_saddle": "C–H 1.60 Å", "log10_prefactor": 13.5}, {"step": "CHC* → CH* + C*", "times": "3/2", "rev-vdW-DF2": [-0.3, 1.04, 2.1, 3.9, 5.3], "r²SCAN+rVV10": [-0.41, 1.07, 1.8, 3.7, 5.1], "optB88-vdW": [-0.32, 1.03, 2.2, 4.0, 5.4], "RPBE": [-0.26, 1.05, 2.0, 3.9, 5.2], "bonds_at_the_saddle": "C–C 2.12 Å", "log10_prefactor": 13.1}, {"step": "C* + H* → CH*", "times": "3/2", "rev-vdW-DF2": [-0.05, 0.79, 4.9, 6.4, 7.5], "r²SCAN+rVV10": [0.04, 0.86, 4.2, 5.8, 7.0], "optB88-vdW": [-0.11, 0.79, 5.0, 6.4, 7.5], "RPBE": [-0.12, 0.78, 5.1, 6.6, 7.6], "bonds_at_the_saddle": "C–H 1.62 Å", "log10_prefactor": 13.4}, {"step": "CH* + O* → HCO*", "times": "3", "rev-vdW-DF2": [1.34, 2.15, -9.5, -5.5, -2.7], "r²SCAN+rVV10": [1.51, 2.39, -12.1, -7.6, -4.5], "optB88-vdW": [1.33, 2.16, -9.5, -5.5, -2.7], "RPBE": [1.19, 2.07, -8.6, -4.8, -2.1], "bonds_at_the_saddle": "C–O 1.78 Å", "log10_prefactor": 13.4}, {"step": "HCO* + H* → HCHO*", "times": "3", "rev-vdW-DF2": [0.42, 0.55, 6.9, 8.1, 8.8], "r²SCAN+rVV10": [0.5, 0.6, 6.1, 7.4, 8.3], "optB88-vdW": [0.33, 0.54, 7.5, 8.5, 9.2], "RPBE": [0.37, 0.51, 7.5, 8.5, 9.2], "bonds_at_the_saddle": "C–H 1.52 Å", "log10_prefactor": 12.9}, {"step": "HCHO* → HCHO(g)", "times": "6", "rev-vdW-DF2": [1.39, 1.39, 3.1, 5.5, 7.2], "r²SCAN+rVV10": [1.61, 1.61, 0.8, 3.6, 5.6], "optB88-vdW": [1.36, 1.36, 3.5, 5.8, 7.4], "RPBE": [0.59, 0.59, 11.7, 12.6, 13.1], "log10_prefactor": 17.8}]}]}, "competing_reactions": {"fastest_steps_of_each_reactant_and_ligand": {"Ru(dmbd)(CO)3*": [{"step": "Ru(dmbd)(CO)3* → Ru(CH3C(CH)C(CH2)CH3)(CO)3* + H*", "note": "Its top is the highest of several saddles.", "rev-vdW-DF2": [-0.33, 0.28, 12.8, 12.9, 13.0], "r²SCAN+rVV10": [-0.41, 0.17, 13.0, 13.1, 13.1], "optB88-vdW": [-0.18, 0.41, 11.4, 11.7, 12.0], "RPBE": [-0.36, 0.57, 9.6, 10.3, 10.8], "bonds_at_the_saddle": "C–H 1.59 Å", "log10_prefactor": 15.3}, {"step": "Ru(dmbd)(CO)3* → Ru(dmbd)(CO)2* + CO*", "values": "as above"}, {"step": "Ru(dmbd)(CO)3* → Ru(CO)3* + dmbd*", "note": "Its top isn't a converged saddle, but is held where a learned potential's was.", "rev-vdW-DF2": [-0.54, 0.3, 2.7, 4.3], "r²SCAN+rVV10": [-0.63, 1.33, -0.3, 2.1, 3.9], "optB88-vdW": [-0.34, 1.31, -0.1, 2.3, 4.0], "RPBE": [-0.5, 1.12, 1.9, 4.0, 5.4], "log10_prefactor": 13.8}, {"step": "Ru(dmbd)(CO)3* → Ru(dmbd)(CO)3(g)", "rev-vdW-DF2": [3.77, 3.77, -20.1, -13.1, -8.2], "r²SCAN+rVV10": [4.39, 4.39, -26.7, -18.5, -12.8], "optB88-vdW": [3.63, 3.63, -18.7, -11.9, -7.1], "RPBE": [0.92, 0.92, 10.2, 12.0, 13.1], "log10_prefactor": 20.1}], "CH3OH*": [{"step": "CH3OH* → CH3OH(g)", "rev-vdW-DF2": [0.76, 0.76, 8.6, 9.8, 10.7], "r²SCAN+rVV10": [0.92, 0.92, 6.9, 8.5, 9.5], "optB88-vdW": [0.78, 0.78, 8.4, 9.6, 10.5], "RPBE": [0.12, 0.12, 13.0, 13.1, 13.1], "log10_prefactor": 16.5}, {"step": "CH3OH* → CH3O* + H*", "values": "as above"}, {"step": "CH3OH* → CH2OH* + H*", "rev-vdW-DF2": [-0.25, 0.66, 6.6, 7.5, 8.2], "r²SCAN+rVV10": [-0.35, 0.64, 6.7, 7.6, 8.3], "optB88-vdW": [-0.1, 0.77, 5.3, 6.5, 7.3], "RPBE": [0.07, 0.88, 4.2, 5.5, 6.5], "bonds_at_the_saddle": "C–H 1.50 Å", "log10_prefactor": 13.3}], "dmbd*": [{"step": "dmbd* → CH3C(CH)C(CH2)CH3* + H*", "rev-vdW-DF2": [-0.42, 0.22, 11.9, 12.1, 12.3], "r²SCAN+rVV10": [-0.47, 0.22, 11.8, 12.1, 12.3], "optB88-vdW": [-0.37, 0.27, 11.4, 11.7, 11.9], "RPBE": [-0.39, 0.25, 11.5, 11.8, 12.0], "bonds_at_the_saddle": "C–H 1.56 Å", "log10_prefactor": 14.0}, {"step": "dmbd* → dmbd(g)", "values": "as above"}], "CO*": [{"step": "CO* → CO(g)", "rev-vdW-DF2": [2.03, 2.03, -5.3, -1.7, 0.8], "r²SCAN+rVV10": [2.22, 2.22, -7.3, -3.4, -0.6], "optB88-vdW": [1.99, 1.99, -4.8, -1.3, 1.1], "RPBE": [1.65, 1.65, -1.2, 1.7, 3.7], "log10_prefactor": 16.2}, {"step": "CO* → C* + O*", "rev-vdW-DF2": [-0.25, 2.03, -8.7, -5.1, -2.5], "r²SCAN+rVV10": [-0.44, 2.07, -9.1, -5.4, -2.8], "optB88-vdW": [-0.18, 2.13, -9.8, -5.9, -3.2], "RPBE": [0.21, 2.42, -12.9, -8.5, -5.4], "bonds_at_the_saddle": "C–O 1.77 Å", "log10_prefactor": 12.8}]}, "the_precursor_alone": {"about": "One dose and purge of the precursor on the clean face at 400 °C, in rev-vdW-DF2's simulation.", "gases_given_off_less_taken_up_per_nm2": {"H2(g)": 8.7, "CO(g)": 8.7, "Ru(dmbd)(CO)3(g)": -2.9, "C2H2(g)": 0.25}, "left_on_each_nm2": {"CH3C(C)CCH*": 2.7, "C2*": 1.5, "CH*": 0.096, "CHC*": 0.061}, "one_of_its_routes": "Ru(dmbd)(CO)3(g) → Ru(s) + CH3C(C)CCH* + 1/2 C2H2(g) + 3 CO(g) + 5/2 H2(g)", "steps": [{"step": "Ru(dmbd)(CO)3(g) → Ru(dmbd)(CO)3*", "values": "as above"}, {"step": "Ru(dmbd)(CO)3* → Ru(CH3C(CH)C(CH2)CH3)(CO)3* + H*", "values": "as above"}, {"step": "Ru(CH3C(CH)C(CH2)CH3)(CO)3* → Ru(CO)3* + CH3C(CH)C(CH2)CH3*", "rev-vdW-DF2": [-0.63, 0.07, 11.8, 12.0, 12.1], "r²SCAN+rVV10": [-0.69, 0.11, 11.4, 11.6, 11.8], "optB88-vdW": [-0.53, 0.0, 12.7, 12.7, 12.7], "RPBE": [-0.53, 0.0, 13.0, 13.1, 13.1], "bonds_at_the_saddle": "Ru–C 2.80 Å", "log10_prefactor": 12.6}, {"step": "CH3C(CH)C(CH2)CH3* → CH3C(C)C(CH2)CH3* + H*", "rev-vdW-DF2": [-0.33, 0.25, 11.4, 11.7, 12.0], "r²SCAN+rVV10": [-0.37, 0.25, 11.4, 11.8, 12.0], "optB88-vdW": [-0.31, 0.27, 11.2, 11.6, 11.8], "RPBE": [-0.33, 0.25, 11.4, 11.7, 12.0], "bonds_at_the_saddle": "C–H 1.59 Å", "log10_prefactor": 13.9}, {"step": "CH3C(C)C(CH2)CH3* → CH3C(C)C(CH)CH3* + H*", "rev-vdW-DF2": [-0.56, 0.18, 12.2, 12.4, 12.5], "r²SCAN+rVV10": [-0.62, 0.16, 12.5, 12.6, 12.7], "optB88-vdW": [-0.47, 0.27, 11.3, 11.6, 11.9], "RPBE": [-0.53, 0.21, 11.9, 12.1, 12.3], "bonds_at_the_saddle": "C–H 1.49 Å", "log10_prefactor": 14.0}, {"step": "CH3C(C)C(CH)CH3* → CH3C(C)CCH3* + CH*", "rev-vdW-DF2": [0.05, 0.79, 4.9, 6.4, 7.4], "r²SCAN+rVV10": [-0.07, 0.83, 4.5, 6.0, 7.1], "optB88-vdW": [0.05, 0.81, 4.8, 6.2, 7.3], "RPBE": [0.14, 0.83, 4.5, 6.0, 7.1], "bonds_at_the_saddle": "C–C 1.94 Å", "log10_prefactor": 13.3}, {"step": "Ru(CO)3* → Ru(CO)2* + CO*", "note": "Its top isn't a converged saddle, but is held where a learned potential's was.", "rev-vdW-DF2": [-0.11, 0.21, 11.0, 11.3, 11.6], "r²SCAN+rVV10": [-0.18, 0.24, 10.7, 11.1, 11.4], "optB88-vdW": [-0.08, 0.23, 10.8, 11.2, 11.5], "RPBE": [-0.05, 0.26, 10.4, 10.9, 11.2], "log10_prefactor": 13.2}, {"step": "CH3C(C)CCH3* → CH3C(C)CCH2* + H*", "rev-vdW-DF2": [-0.33, 0.33, 10.5, 10.9, 11.2], "r²SCAN+rVV10": [-0.35, 0.35, 10.2, 10.7, 11.1], "optB88-vdW": [-0.26, 0.41, 9.7, 10.2, 10.7], "RPBE": [-0.22, 0.42, 9.6, 10.2, 10.6], "bonds_at_the_saddle": "C–H 1.55 Å", "log10_prefactor": 13.8}, {"step": "CH3C(C)CCH2* → CH3C(C)CCH* + H*", "rev-vdW-DF2": [-0.32, 0.38, 10.3, 10.9, 11.2], "r²SCAN+rVV10": [-0.39, 0.34, 10.7, 11.2, 11.5], "optB88-vdW": [-0.21, 0.48, 9.3, 10.0, 10.5], "RPBE": [-0.26, 0.42, 9.9, 10.5, 10.9], "bonds_at_the_saddle": "C–H 1.52 Å", "log10_prefactor": 14.2}, {"step": "Ru(CO)2* → Ru(CO)* + CO*", "rev-vdW-DF2": [0.18, 0.41, 9.1, 9.9, 10.5], "r²SCAN+rVV10": [0.25, 0.51, 8.0, 9.0, 9.7], "optB88-vdW": [0.07, 0.33, 10.0, 10.6, 11.1], "RPBE": [-0.23, 0.13, 12.1, 12.4, 12.6], "bonds_at_the_saddle": "Ru–O 3.27 Å", "log10_prefactor": 13.5}, {"step": "Ru(CO)* → Ru* + CO*", "rev-vdW-DF2": [-0.19, 0.27, 10.0, 10.5, 10.9], "r²SCAN+rVV10": [-0.21, 0.27, 9.9, 10.5, 10.8], "optB88-vdW": [-0.22, 0.26, 10.1, 10.5, 10.9], "RPBE": [-0.22, 0.31, 9.6, 10.2, 10.6], "bonds_at_the_saddle": "Ru–C 2.84 Å", "log10_prefactor": 12.9}, {"step": "CO* → CO(g)", "times": "3", "values": "as above"}, {"step": "2 CH* → C2H2*", "times": "1/2", "rev-vdW-DF2": [0.42, 1.22, -0.2, 2.1, 3.7], "r²SCAN+rVV10": [0.53, 1.34, -1.6, 1.0, 2.7], "optB88-vdW": [0.45, 1.23, -0.4, 2.0, 3.6], "RPBE": [0.38, 1.17, 0.3, 2.5, 4.1], "bonds_at_the_saddle": "C–C 2.09 Å", "log10_prefactor": 12.8}, {"step": "C2H2* → C2H2(g)", "times": "1/2", "rev-vdW-DF2": [3.22, 3.22, -17.1, -11.2, -7.1], "r²SCAN+rVV10": [3.5, 3.5, -20.1, -13.7, -9.2], "optB88-vdW": [3.0, 3.0, -14.8, -9.3, -5.5], "RPBE": [2.42, 2.42, -8.7, -4.2, -1.1], "log10_prefactor": 17.1}, {"step": "2 H* → H2*, with no saddle by assumption", "times": "5/2", "note": "Many starts of H2* fell apart as they relaxed on the learned potential PET-MAD, so the simulation lets it split and rejoin with no saddle, beside any path that has one. DFT didn't test that.", "reaction_energy_eV": {"rev-vdW-DF2": 0.71, "r²SCAN+rVV10": 0.77, "optB88-vdW": 0.67, "RPBE": 0.66}}, {"step": "H2* → H2(g)", "times": "5/2", "rev-vdW-DF2": [0.52, 0.52, 9.1, 9.9, 10.5], "r²SCAN+rVV10": [0.69, 0.69, 7.3, 8.5, 9.3], "optB88-vdW": [0.44, 0.44, 9.9, 10.6, 11.1], "RPBE": [0.28, 0.28, 11.6, 12.0, 12.3], "log10_prefactor": 14.5}, {"step": "Ru* → Ru(s)", "values": "as above"}]}, "by_thermodynamics": {"about": "Each reactant's most favourable overall reaction by itself or with the film, whatever its rate, among the calculated solids and this network's gases, by rev-vdW-DF2's free energy at 300 °C.", "Ru(dmbd)(CO)3": {"reaction": "Ru(dmbd)(CO)3(g) → Ru(s) + 5 C(s) + 3/2 CO2(g) + 5/2 CH4(g)", "electronic energy, and free energy at 200, 300 and 400 °C with each gas at 1 bar, in eV": {"rev-vdW-DF2": [-3.3, -4.96, -5.27, -5.58], "r²SCAN+rVV10": [-3.36, -5.02, -5.33, -5.63], "optB88-vdW": [-3.24, -4.9, -5.21, -5.51], "RPBE": [-2.76, -4.42, -4.73, -5.03]}, "agreement": "The functionals agree on the sign at 300 °C, where they differ by up to 0.60 eV, or 12% of its mean size."}, "CH3OH": {"reaction": "CH3OH(g) → 1/4 CO2(g) + 3/4 CH4(g) + 1/2 H2O(g)", "electronic energy, and free energy at 200, 300 and 400 °C with each gas at 1 bar, in eV": {"rev-vdW-DF2": [-0.68, -0.99, -1.04, -1.09], "r²SCAN+rVV10": [-0.7, -1.01, -1.06, -1.11], "optB88-vdW": [-0.68, -0.99, -1.04, -1.1], "RPBE": [-0.78, -1.09, -1.15, -1.2]}, "agreement": "The functionals agree on the sign at 300 °C, where they differ by up to 0.11 eV, or 10% of its mean size."}}, "decomposition_in_the_gas": {"method": "Single points in Gaussian bases in our DFT code, on PBE0-D3(BJ) structures, for the single steps that a search with the learned potential OrbMol-v2 found likeliest. Saddles have transition-state theory's rates, and bonds that break without one a ceiling, from rejoining at every collision. The rates are for 10 Pa of the vapour in 100 Pa of N2, and are forward ones alone, so less is lost where the products rejoin. Surfaces, chains and routes of several steps aren't counted, and can be far faster. Against 5 measured rates of silanes' and aluminium alkyls' eliminations at high pressure, the rates were off by a mean factor of 18.1 in ωB97M-V, 19.8 in PBE0-D3(BJ) and 86.0 in r²SCAN-D4. As free-energy barriers, in ωB97M-V, 8 differences between them of over 0.2 eV (0.68 on average) were 29% off, and 100% had the right sign. So ωB97M-V missed our pass mark (tenfold, with differences under 50% off and 85% right in sign). No transition metal's rate was checked, nor the slowing at low pressure. These rates aren't in the simulation.", "Ru(dmbd)(CO)3": {"fastest_at_400_°C": "Ru(dmbd)(CO)3 → Ru(dmbd)(CO)2 + CO", "log10 of a ceiling on the calculated channels' forward rate per second at 200, 300 and 400 °C": {"ωB97M-V": [0.7, 3.8, 5.8], "PBE0-D3(BJ)": [-1.4, 2.1, 4.5], "r²SCAN-D4": [-1.9, 1.7, 4.2], "ωB97M(2)": [-1.0, 2.4, 4.8], "CCSD(T)": [0.2, 3.4, 5.5]}}, "CH3OH": {"fastest_at_400_°C": "CH3OH → CH3 + OH", "log10 of a ceiling on the calculated channels' forward rate per second at 200, 300 and 400 °C": {"ωB97M-V": [-27.2, -20.1, -15.0], "PBE0-D3(BJ)": [-26.3, -19.3, -14.4], "r²SCAN-D4": [-24.5, -17.9, -13.2], "ωB97M(2)": [-27.5, -20.3, -15.2], "CCSD(T)": [-26.8, -19.7, -14.8]}}}}, "simulated_growth": {"about": "Simulated every 25 °C. Growth is the metal's atoms a nm² in the last cycle, and counts from 0.15. It's unlimited, as in chemical vapour deposition, if it's over 30 or if a dose of the precursor by itself still deposits over a quarter as much after 200 to 1,900 s of it, on the shared steps, which lack any traps or routes that this cycle's add. That deposit may then still be changing, by tenfold or more. What one reactant deposits otherwise is named at about that share, and etching is a net loss of the metal. Such rates assume an endless supply of gas. Self-limited growth needn't be saturated, since the cycle may clear the residues that stop a reactant by itself. A window is where growth is self-limited, the metal's share of the deposit is within 9 at.% of the film's, the precursor doesn't go on depositing with its residues, and no foreign solid is named. One is named only if it's favoured at the end of every dose (in unlimited growth, of the precursor's), among the elements and the incomplete set of compounds, nearly all binary, that were calculated. The face also has to hold over one atom a nm² of each of its foreign elements, even if only in whole ligands, so a solid may be favoured within a window too. Of several, the one that gains most for each of its atoms is named, though another may be more stable. All four functionals put every checked deposition from a halide, a carbonyl or RuO4 too far uphill, by about half of its enthalpy's mean size, so a lack of growth, or etching, may be false even where they agree.", "doubt": "The precursor's carbon has no sink in the model's main runs, so any that stays shuts the face, and limits the growth by assumption. A lack of deposition by the precursor alone, or a window's upper end, is therefore no sign that it's stable. In the other limit, if its carbon can also become graphite with no barrier, which may be too easy, the precursor alone first goes on depositing at 275 °C in rev-vdW-DF2. Only bare C atoms and chains become graphite, so any other fragments can jam the face, and delay that by over 100 K. Growth counts as self-limited at 650 °C in rev-vdW-DF2, though it's unlimited at a lower temperature. Only thresholds tell the two apart, so it may still rise in step with the dose.", "rev-vdW-DF2": {"outcomes": {"50 to 400 °C": "no growth of Ru, with solid C favoured", "425 °C": "no growth of Ru, with solid C favoured; the precursor by itself deposits more if its residues can form RuC (which is unstable to its elements at 300 °C, and so stands for an impure film)", "450 to 625 °C": "unlimited growth, with solid C favoured; the precursor by itself deposits more if its residues can form RuC (which is unstable to its elements at 300 °C, and so stands for an impure film)", "650 °C": "self-limited growth, with solid C favoured; the precursor by itself deposits more if its residues can form RuC (which is unstable to its elements at 300 °C, and so stands for an impure film)"}, "°C": [100, 150, 200, 250, 300, 350, 400], "Ru in a cycle": [0, 0, 0, 0, 0, 0.0084, 0.072], "Ru from the precursor alone, with no sink for its carbon": [0.0057, 0, 0, 0, 0, 0, 0.035], "the same if its residues can form solids": [0.0057, 0, 0, 0, 0, 0, 0.06], "Ru from the precursor alone, if its residues can form solids, and its carbon graphite, with no barrier": [0.013, 0, 0, 0.0069, 3.7, 5.2, 38], "C left in broken ligands by its first dose": [9.9, 16, 17, 18, 17, 17, 17], "at_400_°C_where_the_cycles_give_no_growth": {"left_on_each_nm2": {"C2*": 5.8, "CH3C(C)CCH*": 0.31, "CHC*": 0.086, "CH*": 0.066}, "most_limiting_step": "C2H2* → C2H2(g), in the dose and purge of Ru(dmbd)(CO)3. Its barrier on the bare face is 3.22 eV. Made ten times faster both ways, it raises the growth a few cycles later from 0.072 to 0.64, the most of 21 tried that pile up no residue. Over the last 20 of 200 more cycles the mean growth is 0.64 with that haste, and 0.072 without."}}, "r²SCAN+rVV10": {"outcomes": {"50 to 425 °C": "no growth of Ru, with solid C favoured", "450 to 650 °C": "unlimited growth, with solid C favoured; the precursor by itself deposits more if its residues can form RuC (which is unstable to its elements at 300 °C, and so stands for an impure film)"}, "°C": [100, 150, 200, 250, 300, 350, 400], "Ru in a cycle": [0, 0, 0, 0, 0, 0, 0.031], "Ru from the precursor alone, with no sink for its carbon": [0.008, 0, 0, 0, 0, 0, 0.0066], "Ru from the precursor alone, if its residues can form solids, and its carbon graphite, with no barrier": [0.0092, 0, 0, 0, 3.7, 4.0, 9.9], "C left in broken ligands by its first dose": [10, 12, 18, 18, 18, 17, 17], "at_400_°C_where_the_cycles_give_no_growth": {"left_on_each_nm2": {"C2*": 3.6, "CH3C(C)CCH*": 1.6, "CH*": 0.095, "CHC*": 0.089}, "most_limiting_step": "C2H2* → C2H2(g), in the dose and purge of Ru(dmbd)(CO)3. Its barrier on the bare face is 3.50 eV. Made ten times faster both ways, it raises the growth a few cycles later from 0.031 to 0.21, the most of 25 tried that pile up no residue. Over the last 20 of 200 more cycles the mean growth is 0.18 with that haste, and 0.032 without."}}, "optB88-vdW": {"outcomes": {"50 to 375 °C": "no growth of Ru, with solid C favoured", "400 to 650 °C": "unlimited growth, with solid C favoured; the precursor by itself deposits more if its residues can form RuC (which is unstable to its elements at 300 °C, and so stands for an impure film)"}, "°C": [100, 150, 200, 250, 300, 350, 400], "Ru in a cycle": [0, 0, 0, 0, 0, 0.046, 0.27], "Ru from the precursor alone, with no sink for its carbon": [0, 0, 0, 0, 0, 0.011, 0.17], "the same if its residues can form solids": [0, 0, 0, 0, 0, 0.012, 0.24], "Ru from the precursor alone, if its residues can form solids, and its carbon graphite, with no barrier": [0, 0, 0, 0, 3.6, 4.8, 28], "C left in broken ligands by its first dose": [10, 17, 17, 17, 17, 17, 17], "at_375_°C_where_the_cycles_give_no_growth": {"left_on_each_nm2": {"C2*": 3.4, "CH3C(C)CCH*": 1.6, "CHC*": 0.088, "CH*": 0.065}, "most_limiting_step": "C2H2* → C2H2(g), in the dose and purge of Ru(dmbd)(CO)3. Its barrier on the bare face is 3.00 eV. Made ten times faster both ways, it raises the growth a few cycles later from 0.14 to 0.73, the most of 18 tried that pile up no residue. Over the last 20 of 200 more cycles the mean growth is 0.73 with that haste, and 0.14 without."}}, "RPBE": {"outcomes": {"50 to 650 °C": "no growth of Ru, with solid C favoured"}, "°C": [100, 150, 200, 250, 300, 350, 400], "Ru in a cycle": [0, 0, 0, 0, 0, 0, 0], "Ru from the precursor alone, with no sink for its carbon": [0, 0, 0, 0, 0, 0, 0], "Ru from the precursor alone, if its residues can form solids, and its carbon graphite, with no barrier": [0, 0, 0.59, 4.9, 51, 190, 560], "still_changing_in_the_last_cycle": "50 °C", "C left in broken ligands by its first dose": [6.9, 11, 12, 11, 8.9, 5.8, 4.1], "at_400_°C_where_the_cycles_give_no_growth": {"left_on_each_nm2": {"C2*": 2.7, "C*": 1.7}, "most_limiting_step": "None was found within a few cycles, but making C2H2* → C2H2(g) ten times faster both ways helps later. Over the last 20 of 200 more cycles the mean growth is 0.0027 with that haste, and 0.00023 without. No other step was followed so long."}}, "rev-vdW-DF2, if every adsorbate crowds every other": {"50 to 375 °C": "no growth of Ru, with solid C favoured", "400 to 650 °C": "unlimited growth, with solid C favoured; the precursor by itself deposits more if its residues can form RuC (which is unstable to its elements at 300 °C, and so stands for an impure film)"}}, "one_simulated_cycle": {"about": "Cycle 84 of rev-vdW-DF2's simulation at 400 °C, on each nm². Only the largest amounts are given.", "doses": [{"dose": "Ru(dmbd)(CO)3", "gases_given_off_less_taken_up": {"CO(g)": 0.21, "C2H2(g)": 0.14, "H2(g)": 0.098, "Ru(dmbd)(CO)3(g)": -0.072}, "left_after_its_purge": {"C2*": 5.8, "CH3C(C)CCH*": 0.37, "CHC*": 0.091, "CH*": 0.071}}, {"dose": "CH3OH", "gases_given_off_less_taken_up": {"H2(g)": 0.084, "C2H2(g)": 0.075, "CH3OH(g)": -0.025, "CO(g)": 0.013, "HCHO(g)": 0.011}, "left_after_its_purge": {"C2*": 5.8, "CH3C(C)CCH*": 0.31, "CHC*": 0.086, "CH*": 0.066}}]}, "simulated_window_up_to_400_°C": {"rev-vdW-DF2": "none", "r²SCAN+rVV10": "none", "optB88-vdW": "none", "RPBE": "none", "agreement": "No functional has one.", "rev-vdW-DF2, if every adsorbate crowds every other": "none"}}